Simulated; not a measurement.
{"formula": "Ca2ZrTiGe2O10", "space_group": "P-1", "property": "refractive index and optical absorption", "method": {"name": "r²SCAN by independent particles, moved to HSE06's gap, without excitons, local fields, phonons or spin–orbit coupling", "program": "dft", "known_error": "In our tests on 54 crystals with direct gaps over 1.2 eV, it missed the refractive index measured below the gap by 3% on average, while Abbe numbers were about a quarter too high, and absorption near the edge was often only half the measured."}, "notes": ["The onsets share the error of HSE06's gap. In our tests on 35 oxides of early transition metals to which it gave over 4 eV, HSE06's gap was always wider than the measured one, mostly an edge of absorption, by 1.0 eV on average.", "Coordinates of k are in the reciprocal axes of the conventional cell.", "The remaining notes are on the crystal's structure and ground state.", "In a wide-gap oxide of Ti, V, Nb, Ta, Mo or W, the gap in r²SCAN is typically 0 to 15% below the measured edge of absorption, by our tests."], "structure": {"cell": {"a": 5.479, "b": 5.728, "c": 7.316, "alpha": 104.93, "beta": 101.63, "gamma": 107.1}, "sites": [["Ca", "2i", 0.3356, 0.6772, 0.7063], ["Zr", "1a", 0, 0, 0], ["Ti", "1b", 0, 0, 0.5], ["Ge", "2i", 0.3248, 0.6865, 0.2538], ["O", "2i", 0.0921, 0.9405, 0.7389], ["O", "2i", 0.0769, 0.6773, 0.3764], ["O", "2i", 0.2855, 0.3766, 0.1091], ["O", "2i", 0.3187, 0.8858, 0.1101], ["O", "2i", 0.3821, 0.2315, 0.55]], "relaxed_in": "r²SCAN", "starting_structure": "a calculated one from the Materials Project"}, "values": {"refractive_index_at_long_wavelengths": 1.9, "electronic_permittivity": 3.62, "refractive_index_at_589_nm": 1.94, "refractive_index_at_589_nm_by_polarisation": {"at 39° from b": 1.89, "at 15° from a": 1.91, "at 19° from c": 2.02}, "birefringence_at_long_wavelengths": 0.123, "birefringence_at_589_nm": 0.139, "abbe_number": 35, "onset_of_direct_absorption_at_1_per_μm_eV": 5.16, "onset_above_band_gap_eV": 0.23, "onset_of_direct_absorption_at_10_per_μm_eV": 5.54, "direct_absorption_at_589_nm_per_μm": 0, "efficiency_of_an_ideal_solar_cell_0.5_μm_thick_by_direct_absorption_percent": 0.0}, "ground_state": {"method": "r²SCAN", "program": "dft", "energy_above_hull_meV_per_atom": 5, "magnetic_order": "none"}, "notes_on_the_results": {"notes": ["Every transition is moved up by 1.34 eV, which makes the least direct gap 5.08 eV, as in HSE06. The band gap in HSE06 is 4.93 eV, and without phonons nothing is absorbed between the two.", "The transition across r²SCAN's least direct gap, at a point near k = (0.05, 0.34, −0.4), is forbidden or nearly so: its Kane energy 2|p|²/m is under 0.01 eV. The first transition at that point whose mean Kane energy is 1 eV or more lies 2.90 eV higher.", "Some polarisation reaches 1 per μm at 5.12 eV, and at 5.31 eV all of them do, a spread of 0.19 eV. The first polarisation lies at 33° from c and the last at 17° from b, 73° apart.", "Up to 12 eV, the mean ε₂, smoothed, has peaks of 4.2 at 5.8 eV, 3.9 at 8.2 eV and 3.4 at 11.0 eV."]}, "run_times": {"this_property": ["HSE06 single point with band energies (16 atoms, 36 k-points, bands at 9 k-points): 71 s on 16 vCPUs (AMD EPYC).", "r²SCAN single point with independent-particle optics, 2 runs (16 atoms, 100 k-points): 13 s (1 k-point for the optics, 47 empty bands) and 2.9 min (66 empty bands) on 16 vCPUs (AMD EPYC).", "Together these used 68 vCPU-minutes."]}}